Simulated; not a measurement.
{"formula": "Ba3Sb2O6", "space_group": "P-1", "property": "lattice thermal conductivity", "of": {"temperature_K": 300}, "method": {"name": "the phonons' Boltzmann equation with three-phonon, four-phonon and isotope scattering, and wave-like tunnelling between branches, on forces from r²SCAN", "program": "The DFT code, phono3py 4.13 and FourPhonon 1.3, with our own scripts for the force constants", "known_error": "In our tests near 300 K, some in PBEsol, crystals that were too anharmonic for this method or had imaginary modes came out at 0.3 to 4 times the measured value."}, "notes": ["An element's sites are numbered in the order in which the structure lists them.", "Wavevectors q are in the reciprocal axes of the conventional cell.", "The values leave out spin–orbit coupling.", "The remaining notes are on the crystal's structure and ground state.", "The gap in r²SCAN is typically 20 to 30% too narrow, by our tests."], "caution": "Some of these results are doubtful; see the notes after them.", "values": {"conductivity_W_per_m_K": null}, "structure": {"cell": {"a": 6.166, "b": 9.799, "c": 12.159, "alpha": 105.02, "beta": 90.39, "gamma": 107.98}, "sites": [["Ba", "1a", 0, 0, 0], ["Ba", "2i", 0.1498, 0.2753, 0.7886], ["Ba", "2i", 0.2201, 0.3971, 0.2041], ["Ba", "2i", 0.3893, 0.7895, 0.4392], ["Ba", "2i", 0.4866, 0.966, 0.7996], ["Sb", "2i", 0.0453, 0.0986, 0.3777], ["Sb", "2i", 0.2387, 0.4956, 0.583], ["Sb", "2i", 0.3167, 0.6644, 0.9936], ["O", "2i", 0.0102, 0.5654, 0.3223], ["O", "2i", 0.0276, 0.1108, 0.22], ["O", "2i", 0.0664, 0.7487, 0.012], ["O", "2i", 0.2056, 0.9514, 0.3455], ["O", "2i", 0.2663, 0.0384, 0.6386], ["O", "2i", 0.3776, 0.7082, 0.6556], ["O", "2i", 0.3907, 0.68, 0.1516], ["O", "2i", 0.4353, 0.4184, 0.6584], ["O", "2i", 0.4365, 0.1616, 0.0205]], "relaxed_in": "r²SCAN", "starting_structure": "a measured one from the Crystallography Open Database"}, "ground_state": {"method": "r²SCAN", "program": "dft", "energy_above_hull_meV_per_atom": 0, "magnetic_order": "none"}, "notes_on_the_results": {"notes": ["The conductivity isn't settled, since at 300 K the calculated widths of its phonons are on average 11.4% of their frequencies, and we trust this perturbation theory only up to 8%. Without four-phonon scattering, whose calculated rates are unsure once they are so high, the mean width would be 7.4%. The fitted force constants give no imaginary phonon.", "The solution itself came to 0.59 W/(m K), as a mean over directions. That and the figures below may be far off, and count as no values. In our tests, crystals that were too anharmonic mostly came out at 0.4 to 0.9 times their measured conductivities, but CuI at 4 times. The force constants were fitted to the forces in 142 randomly displaced supercells, with Born charges found by perturbation theory with r²SCAN.", "By direction, the solution came to 0.59 W/(m K) along a, 0.62 along b and 0.56 along c, and its principal values are 0.51, 0.60 and 0.65. The lowest lies 27° from the normal to a and b.", "The heat capacity is 1.74 MJ/(m³ K). In displacements as large as classical thermal motion's, the cubic forces are 19% of the harmonic ones. The strongest bonds set that figure, which says little of a loosely held atom. Over all the modes, most of which carry little heat, the phonons' widths are on average 11.4% of their frequencies, and would be 7.4% without four-phonon scattering. Four-phonon collisions make 30% of the scattering of those that carry the heat.", "Half of the heat is carried by phonons below 27 cm⁻¹, and nine tenths below 344, in a spectrum that reaches 702 and whose widest gap runs from 397 to 566. Half is carried by free paths of over 4.5 nm, in modes that hold 0.47% of the heat capacity. Half is carried by phonons that are faster than 1.7 km/s, and half by those that live longer than 2.3 ps. These medians follow whichever modes still carry the heat, so more scattering can raise them.", "By frequency, in steps of 100 cm⁻¹ from zero, the shares of the heat are 77, 7, 3, 6, 0, 1 and 6%. By branch, counted from the lowest at each wavevector, the first 6 carry 23, 25, 12, 2, 2 and 1%, and the other 93 together 36%.", "These are the 8 modes with the largest shares of the heat on this mesh of 175 wavevectors, each with its number of equivalent wavevectors, its frequency, speed and lifetime, and their joint share: branch 2 at q = (0, 0, 1/5), ×2, 13 cm⁻¹, 2.3 km/s, 20 ps, 5.3%; branch 3 at q = (0, 0, 1/5), ×2, 18 cm⁻¹, 3.3 km/s, 8.9 ps, 4.6%; branch 2 at q = (0, 1/5, 0), ×2, 15 cm⁻¹, 2.4 km/s, 11 ps, 3.9%; branch 1 at q = (0, 0, 1/5), ×2, 11 cm⁻¹, 2.0 km/s, 20 ps, 3.8%; branch 1 at q = (1/7, 0, 0), ×2, 16 cm⁻¹, 2.0 km/s, 10 ps, 2.9%; branch 2 at q = (1/7, 0, 0), ×2, 18 cm⁻¹, 2.0 km/s, 8.8 ps, 2.6%; branch 1 at q = (0, 1/5, −1/5), ×2, 14 cm⁻¹, 2.1 km/s, 9.7 ps, 2.5%; branch 2 at q = (0, 1/5, −1/5), ×2, 18 cm⁻¹, 2.0 km/s, 9.9 ps, 2.5%. The modes nearest Γ also stand for the longer waves that the mesh misses, so their shares, and those of the lowest frequencies, depend on the mesh. The four-phonon rates are sampled at random, so the lifetime and share of a mode that is scattered mostly that way can be far off.", "It would be 19% higher without four-phonon scattering, the same with one isotope of each element, and the same by relaxation times, which treat every collision as resisting the flow. Tunnelling between modes gives 65% of it, or 0.38 W/(m K), which is left out of the shares of the heat above. Our own correction for the longest sound waves, which phono3py's mesh samples poorly, gives 6% of the conductivity. In grains of 100 nm, whose walls scatter every phonon, it is 0.56 W/(m K), or 95% as much. That includes 0.38 W/(m K) of tunnelling, which was calculated again with the walls' scattering added to the modes' widths. Of the heat in those grains, tunnelling aside, half is carried below 31 cm⁻¹ and nine tenths below 353, and the lowest three branches carry 55%. With tunnelling, the conductivity within such a grain is 0.58 W/(m K) along a, 0.60 along b and 0.53 along c. Tunnelling isn't calculated again for the mean values without four-phonon scattering and with one isotope of each element, but is held at 0.38 W/(m K).", "By the fitted force constants, the lowest optical mode at Γ is 38 cm⁻¹, with 56% of its kinetic energy on Ba (43% on Ba3) and 34% on O (18% on O6); and the lowest mode of the waves that double the cell, at q = (0, 1/2, 0), is 21 cm⁻¹, with 53% of its kinetic energy on Ba (14% on Ba4 and 14% on Ba3), 30% on O (18% on O9) and 17% on Sb. Under 40 cm⁻¹ the fit can be off by tens of cm⁻¹, and can hide a weak instability. A mode can be low because its atoms are heavy, so these shares needn't show which atom is held most loosely.", "At 300 K its phonons are strongly damped. Heat then also shifts their frequencies, which is left out, and can change the value by a third or more.", "A separate calculation of its harmonic spectrum, by frozen waves, found no imaginary mode at its own wavevectors."]}, "run_times": {"this_property": ["Drawing of randomly displaced supercells: 5 s on 4 vCPUs (AMD EPYC).", "r²SCAN single point, 144 runs: from 7 s (99 atoms, 2 k-points) to 44 s (165 atoms, 2 k-points) on 16 vCPUs, summing to 38 min.", "r²SCAN single point, 2 runs (99 atoms, 1 k-point): 26 s each on 4 vCPUs (AMD EPYC).", "r²SCAN DFPT permittivity and Born charges with their ground state (33 atoms, 18 k-points, further k-points of its own for the field's response): 66 s on 16 vCPUs (AMD EPYC).", "phono3py and FourPhonon, phonon Boltzmann transport with three-phonon scattering and randomly sampled four-phonon processes, after a fit of force constants to given forces (33 atoms, 175 three-phonon q-points): 30 min on 32 vCPUs (AMD EPYC).", "Together these used 27 vCPU-hours."]}}